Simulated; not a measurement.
{"formula": "Cs2BaP2O6", "space_group": "R-3m", "property": "elastic stiffness", "method": {"name": "r²SCAN, from the stresses under strains of about 1% with the atoms relaxed, at 0 K", "program": "dft", "known_error": "In our tests of r²SCAN on semiconductors and insulators without moments, the bulk modulus was typically 6% from the measured one (167 crystals), and the shear modulus 4%, mostly too high (57)."}, "notes": ["The constants are the independent ones, in Voigt's notation, with x along a and y in the plane of a and b.", "The first three moduli are a polycrystal's, as Hill's means of Reuss's and Voigt's bounds, and they give the sound speeds and the Debye temperature. The hydrostatic bulk modulus is a single crystal's, in the limit of zero pressure. The minimum conductivity is Cahill's estimate of what vibrations alone would carry in the same solid fully disordered, at high temperature, and isn't the crystal's.", "An elastically stable crystal can still have unstable vibrations.", "The remaining notes are on the crystal's structure and ground state.", "The gap in r²SCAN is typically 20 to 30% too narrow, by our tests."], "values": {"bulk_modulus_GPa": 56.7, "shear_modulus_GPa": 20.4, "young_modulus_GPa": 54.7, "poisson_ratio": 0.34, "elastically_stable": true, "elastic_constants_GPa": {"C11": 99.3, "C12": 38.9, "C13": 43.2, "C33": 68.2, "C44": 18.7, "C14": -10.8}, "density_g_per_cm3": 4.41, "hydrostatic_bulk_modulus_GPa": 55.9, "bulk_modulus_bounds_GPa": [55.9, 57.5], "shear_modulus_bounds_GPa": [17.9, 23.0], "universal_anisotropy_index": 1.5, "bulk_over_shear_modulus": 2.78, "young_moduli_along_x_y_z_GPa": [60.9, 60.9, 41.2], "linear_compressibilities_along_x_y_z_per_TPa": [4.39, 4.39, 9.1], "longitudinal_sound_speed_km_per_s": 4.36, "transverse_sound_speed_km_per_s": 2.15, "mean_sound_speed_km_per_s": 2.42, "debye_temperature_K": 269, "minimum_lattice_thermal_conductivity_W_per_m_K": 0.67}, "structure": {"cell": {"a": 6.33, "c": 18.273}, "sites": [["Cs", "6c", 0, 0, 0.2297], ["Ba", "3a", 0, 0, 0], ["P", "6c", 0, 0, 0.44], ["O", "18h", 0.1343, 0.8657, 0.5841]], "relaxed_in": "r²SCAN", "starting_structure": "a calculated one from the Alexandria database"}, "ground_state": {"method": "r²SCAN", "program": "dft", "energy_above_hull_meV_per_atom": 10, "magnetic_order": "none"}, "run_times": {"this_property": ["r²SCAN relaxation in a fixed cell for the elastic constants, 4 runs (11 atoms, 108 k-points): from 10 s (5 steps) to 18 s (8 steps) on 16 vCPUs (Intel Xeon), summing to 54 s.", "r²SCAN relaxation in a fixed cell for the elastic constants (11 atoms, 108 k-points, 3 steps): 18 s on 4 vCPUs (Intel Xeon).", "Together these used 16 vCPU-minutes."]}}